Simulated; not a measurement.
{"formula": "Rb2KWF6", "space_group": "Fm-3m", "property": "refractive index and optical absorption", "method": {"name": "r²SCAN+U by independent particles, moved to HSE06's gap, without excitons, local fields, phonons or spin–orbit coupling", "program": "dft", "known_error": "We have no test on magnets, and in our tests on 54 other crystals with direct gaps over 1.2 eV, it missed the refractive index measured below the gap by 3% on average."}, "notes": ["In a magnet one shift for all transitions is crude, and those within an ion's own shell, which colour many such crystals, are missing. If p, d or f levels of W form a band edge, spin–orbit coupling mixes them, which can brighten a weak or forbidden transition, though not one that parity forbids.", "Spin–orbit coupling, which is left out, may change the gap and this spectrum.", "The onsets share the error of HSE06's gap. In our one test on a magnet of a 4d or 5d metal HSE06's gap was about 2 eV wider than the measured one, and in 44 magnetic insulators of 3d metals it missed by 0.7 eV on average.", "The remaining notes are on the crystal's structure and ground state.", "The gap in r²SCAN+U may be too narrow, but a U on Mo or W can also open a gap in a crystal that is really a metal.", "The magnetic orders were compared without spin–orbit coupling, which is strong on W, and can change which is lowest.", "r²SCAN+U can choose the wrong magnetic order, or give one to a crystal that really has none."], "caution": "Some of these results are doubtful; see the notes after them.", "structure": {"cell": {"a": 9.1}, "sites": [["Rb", "8c", 0.25, 0.25, 0.25], ["K", "4a", 0, 0, 0], ["W", "4b", 0.5, 0.5, 0.5], ["F", "24e", 0.2726, 0, 0]], "relaxed_in": "r²SCAN+U (U = 3 eV on W)", "starting_structure": "a calculated one from the Alexandria database"}, "values": {"refractive_index_at_long_wavelengths": 1.5, "electronic_permittivity": 2.24, "refractive_index_at_589_nm": 1.51, "abbe_number": null, "onset_of_direct_absorption_at_1_per_μm_eV": 6.22, "onset_above_band_gap_eV": 3.65, "onset_of_direct_absorption_at_10_per_μm_eV": 7.4, "direct_absorption_at_589_nm_per_μm": 0, "efficiency_of_an_ideal_solar_cell_0.5_μm_thick_by_direct_absorption_percent": 0.1}, "ground_state": {"method": "r²SCAN+U", "program": "dft", "energy_above_hull_meV_per_atom": 10, "magnetic_order": "ferromagnetic", "kind_of_order_is_decided_in_this_method": false}, "notes_on_the_results": {"notes": ["Every transition is moved down by 0.32 eV, which makes the least direct gap 2.70 eV, as in HSE06. The band gap in HSE06 is 2.57 eV, and without phonons nothing is absorbed between the two.", "The transition across r²SCAN+U's least direct gap, at Γ, is forbidden or nearly so: its Kane energy 2|p|²/m is under 0.01 eV. No transition at that point up to 3.0 eV higher has a mean Kane energy of 1 eV.", "Direct absorption that is under 1 per μm, but can still matter in a thick piece, begins at the least direct gap of 2.70 eV.", "Up to 10 eV, the mean ε₂, smoothed by 0.1 eV, has a peak of 2.7 at 9.3 eV.", "The index rises by 0.0077 from 656 to 486 nm, for an Abbe number of 65.9, which doesn't count, since the crystal absorbs at or near those wavelengths.", "Sunlight (AM1.5G) offers 5.4 mA/cm² above the band gap of 2.57 eV, of which a film 500 nm thick on a mirror, with no reflection at its front, absorbs 0.0 by direct transitions. With only the radiative loss of a perfect absorber with that gap, a film's efficiency would be 0.1%.", "The remaining notes are on the crystal's structure and ground state.", "The lowest calculated mixture of competing phases rests on the fitted energy of W, with which that metal's compounds are usually off by 0.1 eV for each of its atoms, and seldom by over 0.3. Alloys and other metal-rich compounds of W are left out in r²SCAN+U, and one of them might lower the mixture.", "The magnetic order is undecided, since the lowest states are too close to rank with confidence.", "The gap depends on the order: in r²SCAN+U and on the same k-points, another state, with opposed spins and no net moment, has a gap that is 0.13 eV wider."]}, "run_times": {"this_property": ["HSE06 single point with band energies (10 atoms, 4×4×4 k-mesh, bands at 1 k-point, spin-polarised): 26 s on 16 vCPUs (Intel Xeon).", "PBEsol+U single point (10 atoms, 16 k-points, spin-polarised): 7 s on 4 vCPUs (Intel Xeon).", "HSE06 single point (10 atoms, 4×4×4 k-mesh, spin-polarised): 19 s on 16 vCPUs (Intel Xeon).", "r²SCAN+U single point with independent-particle optics (10 atoms, 6×6×6 k-mesh, 86 bands, k·p interpolation between the k-points, spin-polarised): 48 s on 4 vCPUs (Intel Xeon).", "r²SCAN+U single point with independent-particle optics (10 atoms, 6×6×6 k-mesh, 1 k-point for the optics, 24 empty bands, spin-polarised): 32 s on 4 vCPUs (Intel Xeon).", "Together these used 18 vCPU-minutes."]}}